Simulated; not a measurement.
{"formula": "W0.25Rh0.75O2", "space_group": "P4_2/mnm", "property": "random alloy", "of": {"alloy": "W1-xRhxO2", "x": 0.75}, "method": {"name": "r²SCAN+U (U = 3 eV on W) on a special quasirandom cell of 60 atoms, at 0 K and without the entropy of mixing", "program": "The DFT code, and icet 4.0 for the arrangement", "known_error": "We have no test on such alloys, and in our tests on eight alloys of two metals, the mixing energy missed the measured or fitted one by 17 meV per atom on average, and by 48 in Cu–Au."}, "notes": ["r²SCAN+U can choose the wrong magnetic order for an end member, or give one to a crystal that really has none.", "The distances are means over each shared site's 6 nearest atoms.", "The formation energy is relative to fcc Rh, W's fitted energy and O₂'s fitted energy."], "caution": "Some of these results are doubtful; see the notes after them.", "structure": {"cell": {"a": 4.561, "c": 3.092}, "sites": [[{"W": 0.25, "Rh": 0.75}, "2a", 0, 0, 0], ["O", "4f", 0.3049, 0.3049, 0]], "relaxed_in": "r²SCAN+U", "starting_structure": "one between the relaxed WO2 and RhO2, both begun in the structure of WO2, which is a calculated one from the Materials Project"}, "values": {"mixing_energy_meV_per_atom": -93.2, "interaction_parameter_eV_per_shared_site": -1.491, "formation_energy_eV_per_atom": -1.381, "net_spin_moment_μB_per_atom": 0.18, "mean_sizes_of_spin_moments_in_atomic_spheres_μB": {"Rh": 0.27, "W": 0.27, "O": 0.08}, "density_g_per_cm3": 8.01, "volume_Å3_per_atom": 10.72, "volume_above_vegards_law_percent": 0.1, "mean_nearest_neighbour_distances_Å": {"W–O": 1.95, "Rh–O": 2.0}}, "ground_state": {"method": "r²SCAN+U", "program": "dft", "energy_above_hull_meV_per_atom": 28}, "notes_on_the_results": {"notes": ["Among measured and predicted phases the hull is of Rh2WO6 (P4_2/mnm) and RhO2 (P4_2/mnm), and lies 121 meV per atom below the end members in this structure, from which the mixing energy is taken.", "The mixing energy takes the end members on the cell's own k-points, and would be −93.0 meV per atom with them on their usual meshes. In our tests on small cells of metals, the k-points left errors of up to 4 meV per atom in the mixing energy.", "The cell's spins were started in the ferromagnetic order that was found for RhO2, but any on W as they lie in WO2, with its ions' orbitals filled as in the end members. No other start was tried, so a lower state may exist, and a real alloy's spins may be disordered. The mixing energy is taken from each end member's own lowest state, which for WO2 is ferromagnetic.", "The cell comes out as a metal with its U, which suits insulators: a U favours moments, and an order of charges or orbitals that would open a gap can be missed.", "Spin–orbit coupling is left out, though it is strong on Rh and W, and can change or remove the moments, and with them the order and any gap.", "The structure is the supercell's average, in WO2's symmetry, and the atoms lie up to 0.13 Å from its sites. A learned potential took the relaxation's first steps, and DFT finished it."]}, "run_times": {"this_property": ["r²SCAN+U single point, 54 runs: from 3 s (6 atoms, 72 k-points, spin-polarised, light settings) to 28 s (12 atoms, 256 k-points, spin-polarised) on 4 vCPUs (AMD EPYC), summing to 8.2 min.", "r²SCAN+U single point, 15 runs (spin-polarised): from 7 s (12 atoms, 192 k-points, light settings) to 46 s (12 atoms, 320 k-points) on 16 vCPUs (AMD EPYC), summing to 5.2 min.", "r²SCAN+U search for the lowest filling of the orbitals, 5 runs (spin-polarised, light settings): from 2 s (6 atoms, 54 k-points) to 3.2 min (12 atoms, 3×3×3 k-mesh) on 4 vCPUs, summing to 5.0 min.", "r²SCAN+U relaxation, 5 runs (6 atoms): from 9 s (512 k-points, spin-polarised, 7 steps) to 24 s (512 k-points, spin-polarised, 9 steps) on 4 vCPUs (AMD EPYC), summing to 69 s.", "r²SCAN+U relaxation, 14 runs (spin-polarised): from 6 s (12 atoms, 5×5×5 k-mesh, 2 steps) to 32 s (24 atoms, 64 k-points, 11 steps) on 16 vCPUs (AMD EPYC), summing to 4.1 min.", "r²SCAN+U single point, 5 runs (12 atoms, 64 k-points, spin-polarised): 13 to 22 s each on 4 vCPUs, summing to 88 s.", "r²SCAN+U single point, 2 runs (spin-polarised): 30 s (6 atoms, 1,680 k-points) and 6.0 min (60 atoms, 168 k-points) on 16 vCPUs (AMD EPYC).", "r²SCAN+U relaxation, 3 runs (spin-polarised): from 23 s (12 atoms, 256 k-points, 8 steps) to 9.7 min (60 atoms, 80 k-points, 5 steps) on 16 vCPUs, summing to 17 min.", "r²SCAN+U single point with band energies, 2 runs (6 atoms, 1,440 k-points, spin-polarised): 9 s (bands at 282 k-points) and 15 s (bands at 906 k-points) on 16 vCPUs (AMD EPYC).", "r²SCAN+U single point with band energies, 2 runs (6 atoms, 1,440 k-points, spin-polarised): 8 s (bands at 15 k-points) and 8 s (bands at 17 k-points) on 4 vCPUs (AMD EPYC).", "r²SCAN+U single point with density of states (6 atoms, 250 k-points, 2,000-point k-mesh for the density of states, spin-polarised): 7 s on 4 vCPUs (AMD EPYC).", "r²SCAN+U+SOC single point with density of states (6 atoms, 250 k-points, 2,000-point k-mesh for the density of states): 23 s on 16 vCPUs (AMD EPYC).", "r²SCAN+U+SOC single point with band energies (6 atoms, 250 k-points, bands at 17 k-points): 24 s on 4 vCPUs (AMD EPYC).", "The learned potential PET-MAD, first guess at the structure, which DFT may not use (6 atoms): 12 s on 4 vCPUs (Intel Xeon).", "r²SCAN single point, 10 runs: from 5 s (6 atoms, 432 k-points, light settings) to 25 s (12 atoms, 216 k-points, spin-polarised, light settings) on 4 vCPUs (Intel Xeon), summing to 2.1 min.", "r²SCAN single point, 3 runs (spin-polarised): from 9 s (12 atoms, 216 k-points, light settings) to 24 s (6 atoms, 1,680 k-points) on 16 vCPUs (AMD EPYC), summing to 52 s.", "r²SCAN relaxation, 2 runs (6 atoms, 588 k-points): 10 s (6 steps) and 22 s (spin-polarised, 5 steps) on 4 vCPUs (Intel Xeon).", "r²SCAN relaxation (12 atoms, 704 k-points, spin-polarised, 4 steps): 17 s on 16 vCPUs (AMD EPYC).", "r²SCAN single point with band energies (6 atoms, 1,408 k-points, bands at 328 k-points, spin-polarised): 9 s on 16 vCPUs (Intel Xeon).", "The learned potential PET-OMat, relaxations of the shaken end members, with the choice of their supercell (60 atoms): 37 s on 4 vCPUs (AMD EPYC).", "icet and the learned potential PET-OMat, search for a special quasirandom structure, and its relaxation to start DFT from (60 atoms): 54 s on 4 vCPUs (AMD EPYC).", "r²SCAN+U relaxation, unconverged (60 atoms, 80 k-points, spin-polarised, 6 steps): 12 min on 16 vCPUs (AMD EPYC).", "Together these used 14 vCPU-hours.", "Of these, the runs added for a random alloy's supercell (methods run: r²SCAN+U, a learned potential, r²SCAN) used 14 vCPU-hours.", "A calculation may also rest on runs that weren't added for it.", "Its runs, timed or not, include those on its pure end members."]}}